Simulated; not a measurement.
{"formula": "Nb2O5", "space_group": "C2/m", "property": "point defect", "of": {"defect": "interstitial Li"}, "method": {"name": "r²SCAN supercell at one k-point, searched from several starting structures in PBEsol, corrected for its size, and set against HSE06's band edges, with the energies of the states that are stable or nearly so from a larger supercell of 140 atoms", "program": "VASP 6.6.1, with our DFT code for the band edges and the permittivity, and pydefect 0.10.1 for the correction", "known_error": "This sort of defect wasn't checked systematically, but donors' levels deeper than 0.1 eV were 0.4 eV from measured ones on average, and anion vacancies' 0.6 eV; formation energies were 0.5 eV off for Schottky and Frenkel pairs, nearly all in halides, and a like calculation of neutral oxygen vacancies was 0.8 eV off; those tests had no larger supercell."}, "notes": ["Charges from +1 to −1 were calculated, in a supercell of 63 atoms whose images lie 9.5 Å apart. There, at one mean-value k-point, away from Γ, VASP relaxed nine defect structures with PBEsol, and then, with r²SCAN, the best at each charge that the defect held. A relaxation stops, often at its first step in the second functional, once it is predicted to gain under 4 meV more in the first or 8 meV in the second, and that gain is counted. One that runs out of steps may have up to 50 meV left. The size correction (after Kumagai and Oba) uses a static permittivity of 12 to 27 by axis.", "Only its likeliest places were calculated, so a lower one may have been missed. Only the nearest neighbours are listed, so longer bonds may be left out. In such a compound of Nb, HSE06's gap may be too wide as well as too narrow, and the levels' depths err with it. The edges' error also passes into the formation energies of charged states, and of those with a shallow or localised carrier.", "The remaining notes are on the crystal's structure and ground state.", "The gap in r²SCAN is typically 20 to 30% too narrow, by our tests."], "caution": "The crystal's structure or ground state is in some doubt; see the notes after the results.", "structure": {"cell": {"a": 12.895, "b": 3.824, "c": 3.983, "beta": 90.7}, "sites": [["Nb", "4i", 0.1463, 0, 0.0664], ["O", "2a", 0, 0, 0], ["O", "4i", 0.1487, 0, 0.512], ["O", "4i", 0.3152, 0, 0.996]], "relaxed_in": "r²SCAN", "starting_structure": "a calculated one from the Materials Project"}, "values": {"host_band_gap_eV": 3.72, "stable_charges": [1, 0], "transition_levels": [{"charges": "+1/0", "above_valence_band_eV": 3.7, "below_conduction_band_eV": 0.02, "kind": "shallow donor"}], "formation_energy_with_fermi_level_at_valence_band_top_eV": {"+1": -2.56, "0": 1.15}, "formation_energy_with_fermi_level_in_mid_gap_eV": -0.69, "growth_for_these_energies": {"favours_the_defect": "most", "chemical_potentials_from_elements_at_0_K_eV": {"Li": -2.71}, "in_equilibrium_with": ["solid Nb₁₂O₂₉ from the Materials Project", "solid LiNb₃O₈ from the Materials Project"]}}, "ground_state": {"method": "r²SCAN", "program": "our DFT code", "energy_above_hull_meV_per_atom": 8, "magnetic_order": "none"}, "notes_on_the_results": {"notes": ["Aligned by the mean electrostatic potential, HSE06's valence-band top lies 0.70 eV below r²SCAN's, and its conduction-band bottom 0.34 eV above r²SCAN's, whose gap is 2.69 eV with the supercell's settings. Unless it is said below, a deep level stays put while those edges move, so its depth changes by that edge's shift.", "With r²SCAN, VASP also relaxed the states that are stable or nearly so in a larger supercell, of 140 atoms whose images lie 12.9 Å apart, and corrected them likewise. That changed their energies by +0.07 eV at +1, +0.21 eV at 0 with the electron trapped and +0.18 eV at 0 with the electron trapped in another way. In the larger cell the electron gains nothing by trapping itself. The results include those changes, while the structures and any other state's energy are the first cell's. Counting from the valence-band top, the first cell alone gave (+1/0) at 3.64 eV.", "The level (+1/0) is shallow: no deeper state of its electron was found by a search that began in PBEsol, and a hydrogen-like model with a calculated band mass of 0.68 free-electron masses binds it by roughly 0.022 eV.", "At a charge of +1, it has 5 O at 1.89 to 1.98 Å.", "From its element at 0 K, whatever else that would form, it costs 2.71 eV less.", "O₂ is taken as no richer than at 1000 K and 1 bar, and all else is at 0 K. With the Fermi level less than 2.56 eV above the valence-band top its energy is below zero, so it would form until it had pushed the Fermi level back.", "The remaining notes are on the crystal's structure and ground state.", "The crystal lies 8 meV per atom above another structure of this formula, a measured one (COD 1528678) in space group C2/c."]}, "run_times": {"this_property": ["Our DFT code, r²SCAN single point (7 atoms, 100 k-points): 2 s on 4 vCPUs (AMD EPYC 9R45).", "Our DFT code, HSE06 single point with band energies (7 atoms, 100 k-points, bands at 3 k-points): 19 s on 16 vCPUs (AMD EPYC).", "Our DFT code, r²SCAN single point with band energies (7 atoms, 192 k-points, bands at 4 k-points): 5 s on 4 vCPUs (Intel Xeon Platinum 8488C).", "Our DFT code, r²SCAN DFPT Γ-point phonons, permittivity and Born charges with their ground state (7 atoms, 100 k-points, further k-points of its own for the field's response): 43 s on 4 vCPUs (Intel Xeon 6975P-C).", "pydefect, finite-size charge corrections, 18 runs: 2 to 4 s each on 4 vCPUs, summing to 44 s.", "Its runs, timed or not, include those on the perfect crystal, and any on an element, but not those behind its hull of competing phases."]}}